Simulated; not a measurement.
{"formula": "Cs2Ce3Br8", "space_group": "P-1", "property": "relaxed structure and formation energy", "method": {"name": "r²SCAN+U (U = 1 eV on Ce)", "program": "dft", "known_error": "On oxides and halides of Ce and uranium in our tests, it missed measured formation enthalpies by 0.04 eV per atom on average."}, "notes": ["The hull is built from a list of measured and predicted phases of these elements, in the same method. Most of those were relaxed by a learned potential and then loosely by DFT, which in a few left the potential's cell as it was.", "The energies of the metals with a U, and of O₂, F₂ and Cl₂, each have a shift that is fitted to measured formation enthalpies.", "A label such as Ce1 counts that element's sites, in the structure's order.", "The formation energy is relative to bcc Cs, Ce's fitted energy and solid Br₂.", "Our list of phases has no other structure of this formula, so none was compared.", "In our tests on UO₂, CeO₂ and CeF₃, the gap in r²SCAN+U was about 1 to 3 eV too narrow (against the measured gaps in Chen and Kaltsoyannis, J. Phys. Chem. C 126, 11426, 2022; Lukens et al., Chemical Science, 2023; and Itoh et al., Journal of Luminescence, 2009).", "r²SCAN+U can choose the wrong magnetic order, or give one to a crystal that really has none."], "caution": "Some of these results are doubtful; see the notes after them.", "structure": {"cell": {"a": 7.209, "b": 8.376, "c": 9.879, "alpha": 112.07, "beta": 100.36, "gamma": 93.47}, "sites": [["Cs", "2i", 0.1798, 0.736, 0.4818], ["Ce", "1a", 0, 0, 0], ["Ce", "2i", 0.4845, 0.2192, 0.9977], ["Br", "2i", 0.1118, 0.6573, 0.8129], ["Br", "2i", 0.1126, 0.1321, 0.7748], ["Br", "2i", 0.3828, 0.0922, 0.2358], ["Br", "2i", 0.4095, 0.5775, 0.1845]], "relaxed_in": "r²SCAN+U (U = 1 eV on Ce)", "before_relaxation": {"source": "a calculated one from the Alexandria database", "space_group": "C2/m", "cell": {"a": 18.41, "b": 8.49, "c": 7.119, "beta": 102.71}, "sites": [["Cs", "4i", 0.2597, 0, 0.8237], ["Ce", "2a", 0, 0, 0], ["Ce", "4h", 0, 0.2227, 0.5], ["Br", "4i", 0.1143, 0, 0.3874], ["Br", "4i", 0.4067, 0, 0.5815], ["Br", "8j", 0.1031, 0.2421, 0.8932]]}}, "values": {"formation_energy_eV_per_atom": -2.031, "energy_above_hull_meV_per_atom": 34, "band_gap_eV": 0.27, "gap_is_direct": false, "least_direct_gap_eV": 0.3, "density_g_per_cm3": 4.09, "volume_Å3_per_atom": 41.41, "magnetic_order": "ferromagnetic", "kind_of_order_is_decided_in_this_method": false, "net_moment_μB_per_formula_unit": 6.0, "dimensions_of_bonding": 3, "is_polar": false, "nearest_neighbours_Å": {"Ce–Br": 3.0, "Cs–Br": 3.49}, "neighbours": {"Cs": "6 Br at 3.49 to 3.68 Å [distorted CsBr₆ trigonal prism]", "Ce1 and Ce2": "6 Br at 3.00 to 3.12 Å and 2 Ce at 3.71 to 3.85 Å [CeBr₆ octahedron, angles 79 to 107°]", "Br1 and Br2": "2 Ce at 3.00 to 3.04 Å (79 to 89° apart) and 2 Cs at 3.54 to 3.68 Å", "Br3": "3 Ce (2 at 3.10 and 1 at 3.12 Å) and 1 Cs at 3.61 Å", "Br4": "2 Ce at 3.02 and 3.06 Å (101° apart) and 1 Cs at 3.49 Å"}, "lowest_mixture_of_other_formulas": [{"formula": "Cs2CeBr5", "space_group": "Pnma", "share_of_atoms": 0.615, "formation_energy_eV_per_atom": -2.199, "structure_is_by_analogy": true}, {"formula": "CeBr2", "space_group": "P6_3/mmc", "share_of_atoms": 0.346, "formation_energy_eV_per_atom": -2.057, "structure_is_by_analogy": true}, {"formula": "Ce", "share_of_atoms": 0.038}], "energy_above_that_mixture_meV_per_atom": 34}, "notes_on_the_results": {"notes": ["DFT reaches this structure both by itself and after a learned potential has taken the relaxation's first steps. No distortion of lower symmetry was looked for, except any that an order of spins or orbitals brings, so the crystal may be unstable against one.", "The crystal's relaxation began in space group C2/m with 13 atoms in the primitive cell, and didn't keep that symmetry.", "Through its 6 Br, each Ce shares edges with 4 Ce. That count leaves out Cs.", "The lowest calculated mixture of competing phases rests on the fitted energy of Ce, with which that metal's compounds are usually off by 0.1 eV for each of its atoms, and seldom by over 0.3. Alloys and other metal-rich compounds of Ce are left out in r²SCAN+U, and one of them might lower the mixture.", "The magnetic order is undecided, since the lowest states are too close to rank with confidence.", "The gap depends on the order: in r²SCAN+U and on the same k-points, another state, with opposed spins and no net moment, has a gap that is 0.05 eV wider.", "Occupations of the f shells' natural orbitals, out of 1 for each spin, with U = 1 eV on Ce: Ce1, majority 0.97, 0.25, 0.01 × 3, 0.00 × 2 and minority 0.01 × 3, 0.00 × 4; Ce2, majority 0.99, 0.11, 0.05, 0.03, 0.01 × 3 and minority 0.01 × 3, 0.00 × 4.", "The electrons with a U may settle in several states, and this is the lowest that a search found in this cell. The orbitals with a U have less symmetry than the starting structure, and the atoms were free to follow. An order of f orbitals can distort a crystal far more here than it really does. The moment on Ce is the spin alone, without the orbital moment, which opposes the spin and is usually larger.", "The band gap is indirect, from a point near k = (0.31, 0.53, −0.49) to the zone-boundary point k = (0.5, −0.5, 0). Both edges of the gap belong to the majority spin. The least direct gap within one spin lies at the zone-boundary point k = (0.5, 0.5, −0.5). Here k is in the reciprocal axes of the conventional cell."]}, "run_times": {"relaxation_and_ground_state": ["The learned potential PET-MAD, first guess at the structure, which DFT may not use (13 atoms): 11 s on 4 vCPUs (Intel Xeon).", "r²SCAN+U single point, 7 runs (13 atoms): from 1.8 min (12 k-points, spin-polarised, light settings) to 13 min (24 k-points, spin-polarised) on 4 vCPUs (Intel Xeon), summing to 43 min.", "r²SCAN+U single point, 29 runs (spin-polarised): from 52 s to 28 min (both of those: 26 atoms, 24 k-points, light settings) on 16 vCPUs, summing to 2.8 h.", "r²SCAN+U search for the lowest filling of the orbitals, 5 runs (13 atoms, spin-polarised, light settings): from 4.4 min to 12 min (both of those: 8 k-points) on 4 vCPUs (Intel Xeon), summing to 44 min.", "r²SCAN+U relaxation, with its SCF unconverged, 4 runs (spin-polarised): from 3.4 min (13 atoms, 24 k-points) to 48 min (26 atoms, 48 k-points, 3 steps) on 16 vCPUs (Intel Xeon), summing to 86 min.", "r²SCAN+U relaxation, 6 runs (13 atoms, spin-polarised): from 2.2 min (36 k-points, 4 steps) to 29 min (36 k-points, 10 steps) on 16 vCPUs, summing to 82 min.", "r²SCAN+U relaxation (26 atoms, 48 k-points, spin-polarised, 3 steps): 27 min on 32 vCPUs (Intel Xeon).", "r²SCAN+U single point, with its SCF unconverged (13 atoms, 48 k-points, spin-polarised, light settings): 3.2 min on 16 vCPUs (Intel Xeon).", "r²SCAN+U single point with band energies, 3 runs (13 atoms, 96 k-points, spin-polarised): from 3.1 min (bands at 15 k-points) to 5.3 min (bands at 157 k-points) on 16 vCPUs, summing to 13 min.", "Together these used 115 vCPU-hours."]}}